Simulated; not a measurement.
{"formula": "TiTaCo2", "space_group": "Fm-3m", "property": "optical response and colour of a metal", "method": {"name": "r²SCAN", "program": "dft", "known_error": "In our tests on 21 metals, its reflectance near 633 nm missed the measured one by 4 percentage points in the median, but by 19 to 28 in copper, TiN and AuAl₂, and in an earlier test by 38 in VN."}, "notes": ["The spectrum is that of independent particles, without local fields or spin–orbit coupling. The free electrons' damping isn't calculated, but taken as 0.1 eV. The transitions between bands are smeared by 0.1 eV, and their lifetimes, which would smooth peaks and dips, are left out.", "A reflectance is a flat surface's at normal incidence, and the colour is that of its mirror reflection in daylight. They and ε are means over polarisations. The film is free-standing and has that mean ε, and the sunlight is AM1.5G. The sphere is far smaller than the wavelength, and a value for a range is a mean over photon energy.", "These are the figures of the magnetic order that is given, and can change much with that order. The plasma energy and colour can be far off if the moments are false.", "The lowest plasmon is taken as the first energy at which ε₁ rises through zero with an ε₂ under 2, or under 5 if that zero is sharp. The strongest peak of energy loss can lie far higher. Over 8 eV ε₁ often grazes zero, so the plasmon can be many eV wide, and another zero could have counted. Its energy hasn't been tested against measurement.", "The remaining notes are on the crystal's structure and ground state.", "r²SCAN puts the magnetic metals Cr, Fe and Co too low in energy beside many of their compounds, so one that has been made can seem unstable, most of all where that element is among its competing phases.", "r²SCAN can give a metal moments that are too large, or that the real one lacks, and can choose the wrong order."], "values": {"unscreened_plasma_energy_of_free_electrons_eV": 4.29, "lowest_plasmon_eV": 16.91, "interband_onset_eV": null, "reflectance_percent": {"450 nm": 49, "550 nm": 47, "633 nm": 47, "650 nm": 47}, "permittivity_at_633_nm": {"ε1": 10, "ε2": 18}, "interband_ε2": {"0.5 eV": 42, "0.75 eV": 29, "1 eV": 20, "1.25 eV": 15, "1.5 eV": 15, "2 eV": 18, "3 eV": 23, "5 eV": 13}, "colour_CIELAB": {"L*": 74, "a*": 1, "b*": -2, "C*": 2}, "sunlight_absorbed_by_an_opaque_piece_percent": 48, "daylight_through_a_10_nm_film_percent": 24, "absorption_of_a_small_sphere_in_water_um2_per_um3": {"400 to 700 nm": 8.9, "700 to 1350 nm": 6.3}, "mean_interband_ε2_from_800_to_2500_nm": 22}, "structure": {"cell": {"a": 6.058}, "sites": [["Ti", "4a", 0, 0, 0], ["Ta", "4b", 0.5, 0.5, 0.5], ["Co", "8c", 0.25, 0.25, 0.25]], "relaxed_in": "r²SCAN", "starting_structure": "a calculated one from the Alexandria database"}, "ground_state": {"method": "r²SCAN", "program": "dft", "energy_above_hull_meV_per_atom": 19, "magnetic_order": "ferromagnetic"}, "notes_on_the_results": {"notes": ["The mean ε₁ first rises through zero at 1.18 eV, but with an ε₂ of 17 that is too damped to count as a plasmon. The lowest zero that is sharp, or has little loss, is the plasmon at 16.91 eV.", "Up to 8 eV, the mean ε₂ of the transitions between bands has a local peak of 23 at 3.1 eV. It is already over 1 at 0.3 eV, the lowest energy that is looked at, so no onset is given. A clear window, in which it stays under 1 just above the plasmon, is looked for only where the plasmon lies under 5 eV.", "Between 0.5 and 5 eV, a small sphere of it in water absorbs with its most prominent peak at 1.24 eV, where its cross-section for each volume is 7.4 μm² per μm³ and ε is 2.2 + 16i. By 5 eV that cross-section has risen further, to 39. The sphere's plasmon needs ε₁ near −3.5 and a small ε₂.", "The remaining notes are on the crystal's structure and ground state.", "The crystal's relaxation began in space group Pmmn with 8 atoms in the primitive cell, and ended within 0.03 Å of the higher symmetry of space group Fm-3m."]}, "run_times": {"this_property": ["r²SCAN single point with independent-particle optics (4 atoms, 16×16×16 k-mesh, 70 bands, k·p interpolation between the k-points, spin-polarised): 2.3 min on 4 vCPUs (Intel Xeon)."]}}